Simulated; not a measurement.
{"material": "amorphous Si₅₅Sr₂₄Na₂₁ oxide", "nominal_atomic_percent": {"Na": 8.59, "O": 59.1, "Si": 22.49, "Sr": 9.82}, "how_its_cells_were_made": "The learned potential PET-MAD-S 1.6 cooled 6 melts of about 98 atoms (starting temperature 3600 to 4200 K) at 79 to 92 K/ps, with its pressure corrected to DFT's, to 45% of their starting temperature, and then to 300 K in a few ps. VASP, in r²SCAN+rVV10 without spin, then relaxed each glass's atoms and volume at 0 K. Springs kept the hot anions from pairing. So fast a quench leaves more disorder than a real glass has, and the composition may really crystallise or unmix.", "cell": "Number 6 of 6. One cell's values scatter about the glass's.", "atoms_in_the_cell": {"Na": 8, "O": 57, "Si": 22, "Sr": 9}, "structure": {"method": "A learned potential's quench, last relaxed in r²SCAN+rVV10 by our DFT code.", "cubic_cell_side_angstrom": 11.085, "positions_angstrom": {"Na": [[3.75, 0.96, 6.96], [7.63, 0.36, 1.6], [1.72, 8.6, 1.43], [5.48, 2.22, 9.84], [8.15, 7.53, 1.44], [8.29, 9.24, 9.33], [2.22, 3.54, 8.82], [9.55, 3.29, 6.27]], "O": [[4.4, 2.84, 8.14], [3.56, 10.26, 2.39], [5.93, 9.19, 4.46], [10.54, 8.39, 6.44], [1.27, 6.38, 6.39], [7.85, 9.42, 2.48], [3.84, 7.31, 6.38], [7.34, 3.34, 10.7], [7.67, 9.89, 7.36], [8.36, 8.08, 4.67], [2.5, 2.86, 10.9], [4.19, 2.75, 5.46], [0.95, 7.78, 10.32], [3.03, 4.02, 2.15], [5.87, 4.38, 6.47], [0.22, 10.86, 6.94], [1.54, 8.72, 7.84], [9.72, 1.14, 2.42], [7.72, 5.7, 3.93], [8.03, 1.51, 6.67], [1.56, 2.12, 7.0], [3.18, 4.74, 6.84], [7.4, 6.44, 6.43], [5.86, 0.18, 6.04], [10.45, 9.46, 9.01], [6.12, 8.83, 9.84], [6.86, 5.86, 0.47], [4.27, 1.78, 1.48], [6.14, 6.06, 8.6], [8.11, 10.64, 4.86], [8.13, 4.28, 7.89], [2.26, 5.71, 3.86], [7.27, 0.24, 10.06], [1.78, 0.9, 3.45], [10.51, 3.84, 11.06], [0.06, 3.35, 2.54], [10.38, 6.34, 8.15], [4.9, 4.05, 0.33], [0.93, 5.57, 1.49], [10.69, 2.02, 4.79], [5.44, 10.6, 0.65], [6.89, 3.93, 2.19], [3.29, 6.74, 1.62], [1.62, 9.32, 3.78], [3.67, 10.55, 4.89], [4.71, 11.01, 9.26], [9.87, 6.05, 5.5], [5.75, 0.59, 3.43], [2.16, 0.17, 8.66], [8.79, 3.35, 3.76], [0.09, 9.93, 0.45], [2.74, 6.57, 8.68], [9.38, 5.21, 1.91], [3.2, 8.96, 9.75], [2.92, 0.04, 0.11], [9.43, 7.89, 10.81], [10.95, 1.47, 9.04]], "Si": [[10.8, 6.74, 6.7], [6.53, 4.29, 0.59], [10.09, 2.36, 3.37], [7.55, 9.33, 4.0], [2.55, 10.62, 3.65], [10.7, 8.79, 10.54], [6.89, 5.2, 7.47], [2.04, 7.96, 9.16], [10.82, 4.48, 1.39], [8.37, 6.57, 5.15], [2.39, 5.55, 2.28], [8.22, 4.59, 2.86], [2.78, 6.3, 7.0], [3.6, 3.18, 0.89], [0.88, 1.01, 7.9], [3.19, 10.61, 9.68], [0.07, 9.37, 7.57], [7.52, 0.02, 6.38], [4.41, 3.64, 6.79], [5.28, 10.73, 4.6], [5.99, 10.39, 10.19], [4.11, 0.19, 1.26]], "Sr": [[0.5, 1.34, 0.43], [1.92, 3.15, 4.65], [9.0, 5.57, 9.93], [5.87, 8.26, 7.38], [6.42, 2.56, 4.63], [4.87, 6.79, 10.62], [10.64, 10.66, 4.32], [8.58, 2.04, 9.06], [3.53, 7.72, 4.05]]}}, "density": {"method": "The volume that VASP's r²SCAN+rVV10 gave after the learned potential's quench.", "known_error": "It was 4% from the measured density (root mean square) in 45 oxide glasses and dense films.", "g_per_cm3": 3.05}, "thermal_conductivity": {"method": "Calculated by the harmonic theory of Allen and Feldman, in r²SCAN+rVV10 without spin, by our plane-wave PAW DFT code. That relaxed the cell's atoms again at its volume, to 0.003 eV/Å, and found its force constants by perturbation theory, at 500 eV and Γ. They were interpolated to 4×4×4 wavevectors, with the long-ranged forces of the Born charges. A mode's diffusivity sums its couplings to the others by the heat flux, and we gave that sum's delta function a Gaussian's standard deviation of 1.3 meV, which is four spacings of the lower half of the modes. The modes have Bose–Einstein statistics, and the structure is frozen at every temperature. Anharmonicity, the long free paths of sound waves, any electrons' heat and a film's interfaces are left out.", "known_error": "It usually reads low, and it failed its check on films. For about 55 bulk oxide glasses at room temperature, it gave a median 0.8 of the measured value, and 0.65 to 1.1 for eight in ten. About a quarter of those were measured as diffusivities, which we multiplied by our own heat capacities. For 19 oxide and nitride films the median was 0.8 too, but that range was 0.5 to 1.6, and it predicted the changes between one laboratory's films no better than assuming none. In–Zn and In–Ga–Zn oxides read 0.45 to 0.75, and no oxide of Hf or Zr could be checked. Other temperatures are nearly unchecked, and the cold values can be much lower still, as Si₃N₄'s was at 100 K.", "at_300_k_w_per_m_k": 0.622, "along_x_y_and_z_at_300_k_w_per_m_k": [0.748, 0.575, 0.544], "by_temperature_w_per_m_k": {"100 K": 0.369, "150 K": 0.471, "200 K": 0.538, "250 K": 0.586, "300 K": 0.622, "400 K": 0.673, "500 K": 0.705, "600 K": 0.726}}, "dielectric_response": {"method": "Perturbation theory in r²SCAN+rVV10 by our DFT code, on a shifted 2×2×2 mesh, with the ions' part from the harmonic modes at Γ. One soft mode can dominate that part in a cell.", "known_error": "These weren't themselves checked against measurements. In 356 oxide cells both constants were a median 2% above those of a method in VASP, whose static constant erred by about 25% against measured oxides. That one was 1.6 to 1.8 times too high for five of nine films with much La or Zr, and only 0.4 to 0.6 of the four highest measured constants, those of Nb₂O₅, SrTa₂O₆, LaLuO₃ and a bismuth borate.", "electronic_dielectric_constant": 2.48, "static_dielectric_constant": 7.3, "mean_born_charges_e": {"Na": 1.07, "O": -1.69, "Si": 2.99, "Sr": 2.41}}, "run_times": ["r²SCAN+rVV10 relaxation, perturbation theory with a field and Allen–Feldman sums in our DFT code (96 atoms): 393 s on 16 vCPUs (AMD EPYC)."]}